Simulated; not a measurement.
{"formula": "YPdZn2", "space_group": "Cmcm", "property": "surface energy and work function", "of": {"face": "(0 1 0)", "termination": "Y, with 2 Zn at 0.51 Å beneath it as cut"}, "method": {"name": "r²SCAN on a slab", "program": "dft", "known_error": "In our r²SCAN tests, work functions were 0.2 eV too low on average and up to 0.7 (37 faces of 16 crystals), and five elements' mean surface energies within 21% of measurement; compounds' are untested."}, "notes": ["The surface stress is rough: in our test on one face of a metal, it went from 0.8 to 1.9 N/m with the mesh and the thickness.", "The cut breaks 26.5 Y–Zn (3.24 Å), 6.6 Y–Pd (2.80 Å) and 6.6 Zn–Zn (2.67 Å) bonds per nm², for the two new faces together.", "The slab is bare and stoichiometric. A learned potential (PET-OMat) chose its cut and starting positions, from which r²SCAN relaxed it. A reconstruction may have been missed, and no other thickness was tried."], "values": {"surface_energy_J_per_m2": 1.16, "work_function_eV": 3.05, "tensile_surface_stress_averaged_over_directions_N_per_m": 1.0, "outer_atoms_move_out_from_slab_middle_A": {"Y": -0.14}}, "structure": {"cell": {"a": 4.322, "b": 9.621, "c": 6.982}, "sites": [["Y", "4c", 0, 0.0784, 0.25], ["Pd", "4c", 0, 0.7877, 0.25], ["Zn", "8f", 0, 0.3682, 0.0605]], "relaxed_in": "r²SCAN", "starting_structure": "a calculated one from the Alexandria database", "slab": {"atoms": 24, "thickness_A": 14.4, "surface_cell": {"a": 4.32, "b": 6.98, "gamma": 90.0}}}, "ground_state": {"method": "r²SCAN", "program": "dft", "energy_above_hull_meV_per_atom": 19, "magnetic_order": "none"}, "run_times": {"this_property": ["The learned potential PET-OMat, first guess at the structure, which DFT may not use (8 atoms): 8 s on 4 vCPUs (AMD EPYC).", "The learned potential PET-OMat, screening and relaxations of candidate slabs, 3 runs (at most 112 atoms): from 39 s (1 face) to 2.4 min (13 faces) on 16 vCPUs (AMD EPYC), summing to 3.8 min.", "r²SCAN relaxation in a fixed cell, 3 runs (cell with vacuum): from 33 s (16 atoms, 81 k-points, 4 steps) to 65 s (24 atoms, 45 k-points, 5 steps) on 16 vCPUs (Intel Xeon), summing to 2.4 min.", "r²SCAN single point, 6 runs: from 27 s (8 atoms, 1,456 k-points) to 78 s (24 atoms, 91 k-points, cell with vacuum) on 16 vCPUs (Intel Xeon), summing to 4.7 min.", "Together these used 2.9 vCPU-hours.", "These runs were for 3 cuts of its faces together."]}}